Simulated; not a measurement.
{"formula": "Ba2AgAuSb2", "space_group": "P-6m2", "property": "relaxed structure and formation energy", "method": {"name": "r²SCAN+rVV10", "program": "dft"}, "notes": ["A learned potential took the relaxation's first steps, and DFT finished it. No distortion of lower symmetry was looked for, except any that an order of spins or orbitals brings, so the crystal may be unstable against one.", "The values with spin–orbit coupling rest on a further run, with no atom moved. All the others leave it out.", "The hull is built from a list of measured and predicted phases of these elements, in the same method. Most of those were relaxed by a learned potential and then loosely by DFT, which in a few left the potential's cell as it was.", "In our tests the cohesive energies of 22 transition metals missed by 0.4 eV per atom on average, and a compound carries its elements' errors in proportion.", "A label such as Sb1 counts that element's sites, in the structure's order.", "The formation energy is relative to bcc Ba, fcc Ag, fcc Au and rhombohedral Sb.", "Our list of phases has no other structure of this formula, so none was compared."], "caution": "Some of these results are doubtful; see the notes after them.", "values": {"formation_energy_eV_per_atom": -0.992, "energy_above_hull_meV_per_atom": 1, "cohesive_energy_eV_per_atom": 3.83, "band_gap_eV": 0.0, "states_at_fermi_level_per_eV_per_atom": 0.014, "unenhanced_sommerfeld_coefficient_mJ_per_K2_per_mol_of_atoms": 0.03, "density_g_per_cm3": 7.38, "volume_Å3_per_atom": 30.88, "magnetic_order": "none", "formation_energy_with_spin_orbit_eV_per_atom": -0.993, "band_gap_with_spin_orbit_eV": 0.0, "states_at_fermi_level_with_spin_orbit_per_eV_per_atom": 0.012, "dimensions_of_bonding": 3, "is_polar": false, "nearest_neighbours_Å": {"Ag–Sb": 2.77, "Au–Sb": 2.77, "Ba–Au": 3.61}, "neighbours": {"Ba": "3 Au at 3.61 Å, 6 Sb (3 at 3.61 and 3 at 3.62 Å) and 3 Ag at 3.62 Å", "Ag": "3 Sb at 2.77 Å and 6 Ba at 3.62 Å", "Au": "3 Sb at 2.77 Å and 6 Ba at 3.61 Å", "Sb1": "3 Au at 2.77 Å and 6 Ba at 3.61 Å", "Sb2": "3 Ag at 2.77 Å and 6 Ba at 3.62 Å"}, "lowest_mixture_of_other_formulas": [{"formula": "BaAgSb", "space_group": "P6_3/mmc", "share_of_atoms": 0.5, "formation_energy_eV_per_atom": -0.925, "structure_is_from": "the Materials Project"}, {"formula": "BaAuSb", "space_group": "P6_3/mmc", "share_of_atoms": 0.5, "formation_energy_eV_per_atom": -1.061, "structure_is_from": "the Materials Project"}], "energy_above_that_mixture_meV_per_atom": 1}, "structure": {"cell": {"a": 4.806, "c": 9.262}, "sites": [["Ba", "2g", 0, 0, 0.2513], ["Ag", "1c", "1/3", "2/3", 0], ["Au", "1f", "2/3", "1/3", 0.5], ["Sb", "1d", "1/3", "2/3", 0.5], ["Sb", "1e", "2/3", "1/3", 0]], "relaxed_in": "r²SCAN+rVV10", "before_relaxation": {"source": "a calculated one from the Open Quantum Materials Database", "space_group": "P-6m2", "cell": {"a": 4.859, "c": 9.391}, "sites": [["Ba", "2g", 0, 0, 0.2503], ["Ag", "1c", "1/3", "2/3", 0], ["Au", "1f", "2/3", "1/3", 0.5], ["Sb", "1d", "1/3", "2/3", 0.5], ["Sb", "1e", "2/3", "1/3", 0]]}}, "notes_on_the_results": {"notes": ["The states at the Fermi level are averaged over about 0.1 eV. The mesh of k-points doesn't resolve so few, so they and the Sommerfeld coefficient are only rough.", "No lower state came from starting with parallel spins.", "It has no gap, as the valence and conduction bands overlap, by at least 0.42 eV.", "With spin–orbit coupling it has no gap, as the valence and conduction bands overlap by at least 0.14 eV. Without it there is none, as they overlap by at least 0.42 eV. The two overlaps come from different k-points, so a change in them needn't all be the coupling's."], "on_the_method": {"known_error": "On compounds with a large volume per atom in our tests, it missed measured formation enthalpies by 0.06 eV per atom and volumes by 1.7% on average. Its competing phases and elements may have used any of our builds. Put on one zero, their energies agreed within 0.13 meV per atom in nine of ten, but about one magnetic run in fifty ended in another state."}}, "run_times": {"relaxation_and_ground_state": ["The learned potential PET-MAD, first guess at the structure, which DFT may not use (6 atoms): 12 s on 4 vCPUs (AMD EPYC).", "r²SCAN+rVV10 single point, 5 runs (6 atoms): from 11 s (256 k-points, light settings) to 21 s (600 k-points) on 4 vCPUs (AMD EPYC), summing to 77 s.", "r²SCAN+rVV10 relaxation (6 atoms, 256 k-points, 5 steps): 18 s on 4 vCPUs (AMD EPYC).", "r²SCAN+rVV10 single point with band energies, 2 runs (6 atoms, 320 k-points): 11 s (bands at 114 k-points) and 13 s (bands at 308 k-points) on 16 vCPUs (AMD EPYC).", "r²SCAN+rVV10 single point with band energies (6 atoms, 320 k-points, bands at 12 k-points): 16 s on 4 vCPUs (AMD EPYC).", "r²SCAN+rVV10 single point with density of states (6 atoms, 144 k-points, 1,152-point k-mesh for the density of states): 21 s on 4 vCPUs (AMD EPYC).", "r²SCAN+rVV10+SOC single point with density of states (6 atoms, 144 k-points, 1,152-point k-mesh for the density of states): 21 s on 16 vCPUs (AMD EPYC).", "r²SCAN+rVV10+SOC single point with band energies (6 atoms, 144 k-points, bands at 8 k-points): 10 s on 16 vCPUs (AMD EPYC).", "Together these used 24 vCPU-minutes."]}}